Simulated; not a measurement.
{"formula": "Ac2ScInS6", "space_group": "P2_1/c", "property": "electric field gradients and quadrupole couplings", "method": {"name": "r²SCAN", "program": "dft", "known_error": "In our tests on 74 crystals, 83 quadrupole couplings of various elements lay typically 10% from the measured ones, and within 25% four times in five, though small ones can be far off."}, "notes": ["The gradients are for atoms at rest. Vzz is the tensor's principal value of largest size. A coupling is the size of eQVzz/h, for the isotope's tabulated quadrupole moment Q (Stone, IAEA, INDC(NDS)-0833, 2021). A site's number counts its element's sites in the structure's order.", "Spin–orbit coupling is left out, which can move the gradients at and beside In. In our tests it moved some heavy elements' by next to nothing, and Bi's in Bi₂Se₃ by over half.", "We haven't compared a gradient at Ac with measurement, so the known error doesn't cover it.", "The remaining notes are on the crystal's structure and ground state.", "The gap in r²SCAN is typically 20 to 30% too narrow, by our tests."], "values": {"sites": {"Sc": {"Vzz_1e21_V_per_m2": 1.84, "asymmetry": 0.15, "isotope": "45Sc", "quadrupole_coupling_size_MHz": 9.81, "highest_NQR_line_MHz": 2.1}, "In": {"Vzz_1e21_V_per_m2": 5.15, "asymmetry": 0.34, "Vzz_axis": "towards a neighbouring S", "isotope": "115In", "quadrupole_coupling_size_MHz": 96.1, "highest_NQR_line_MHz": 15.9}, "Ac": {"Vzz_1e21_V_per_m2": -15.2, "asymmetry": 0.18}, "S1": {"Vzz_1e21_V_per_m2": 6.04, "asymmetry": 0.36, "isotope": "33S", "quadrupole_coupling_size_MHz": 10.1, "highest_NQR_line_MHz": 5.17}, "S2": {"Vzz_1e21_V_per_m2": 5.61, "asymmetry": 0.39, "isotope": "33S", "quadrupole_coupling_size_MHz": 9.42, "highest_NQR_line_MHz": 4.83}, "S3": {"Vzz_1e21_V_per_m2": 5.04, "asymmetry": 0.71, "isotope": "33S", "quadrupole_coupling_size_MHz": 8.46, "highest_NQR_line_MHz": 4.57}}}, "structure": {"cell": {"a": 6.761, "b": 7.35, "c": 11.872, "beta": 124.38}, "sites": [["Sc", "2a", 0, 0, 0], ["In", "2d", 0.5, 0, 0.5], ["Ac", "4e", 0.2815, 0.0904, 0.7514], ["S", "4e", 0.1417, 0.0232, 0.2488], ["S", "4e", 0.2359, 0.6928, 0.0532], ["S", "4e", 0.3623, 0.1877, 0.0515]], "relaxed_in": "r²SCAN", "starting_structure": "a calculated one from the Alexandria database"}, "ground_state": {"method": "r²SCAN", "program": "dft", "energy_above_hull_meV_per_atom": 3, "magnetic_order": "none"}, "notes_on_the_results": {"notes": ["By Löwdin's projections, In's p orbital along the axis of Vzz holds 0.51 electrons, and the two across it 0.53 each on average. These counts move charge from anions to cations, so they compare only between sites with like neighbours, and to about 0.03 electron. In our tests an imbalance of under 0.2 electron followed the gradient poorly."]}, "run_times": {"this_property": ["r²SCAN single point with electric field gradients (20 atoms, 90 k-points): 23 s on 16 vCPUs (Intel Xeon).", "r²SCAN single point (20 atoms, 90 k-points): 30 s on 16 vCPUs (Intel Xeon).", "Together these used 14 vCPU-minutes."]}}